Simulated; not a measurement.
{"film": "amorphous In–Ga–Zn oxide (In:Ga:Zn = 1:2:1)", "defect": "one H in an oxygen vacancy", "method": "Plane-wave PAW DFT in VASP 6.6.1, with the potentials In_d, Ga_d_GW, Zn, O and H, at 450 eV, in a periodic amorphous cell of about 72 metal atoms, made self-consistent at the one k-point (¼, ¼, ¼). Each run begins with a rough one in PBEsol, which in a charged cell gives a BRMIX warning, as it starts from neutral atoms. Every run is a single point at a structure that r²SCAN relaxed in our DFT code, in a cell that a learned potential had quenched. A defect's structure is a minimum from a search about one site. It needn't be the lowest there, nor its charge the stable one. The cell has one defect for about 100 O, and a uniform background cancels any charge. Its O are matched to the perfect film's by the least movement, which also names any vacant site, and a distance from the defect is from the nearest of that site and its H. r²SCAN and LAK are meta-GGAs, and HSE06 is a screened hybrid. A quadrupole coupling, as NMR sees it, is C_Q = eQV_zz/h, where V_zz is the largest principal value in size of the electric field gradient at the nucleus, with the atoms at rest and no spin. η is that tensor's asymmetry, from 0 to 1, and near 1 the sign of C_Q means little. Q is 2.85783 for ²H, −25.58 for ¹⁷O, 772 for ¹¹⁵In, 107 for ⁷¹Ga and 122 for ⁶⁷Zn, in mb (Pyykkö, Mol. Phys. 116, 1328, 2018), the last good to 8%. The cores are frozen, so their polarisation is left out. The atoms described are any H, any hydroxyl's O, the nearest metal to any H on metal and, where electrons are trapped, the nearby metal or pair of metals whose spheres gain most s electrons in r²SCAN. Beside an H, those must also match the metals that hold the electrons in our DFT code. If that leaves no O or no metal, the most changed one is added, which is that within 4 Å whose 1s level the defect moves most, up or down. In, Ga and Zn count as bonded to O within 2.65, 2.35 and 2.5 Å, and to H within 2.45, 2.2 and 2.25, and H to O within 1.3.", "film's_making": "The film is modelled by 8 cubic, periodic and stoichiometric cells of 171 atoms, with no surface and no hydrogen of their own. A learned potential cooled each from a melt, at 10 K/ps from 1,900 to 700 K, at no pressure. r²SCAN relaxed the cells to zero pressure, though a cube keeps a shear stress of about 1 GPa, and aged them: it put a vacancy (neutral, and +2) or a proton at each O, or a hydride beside each metal atom, relaxed, undid that and relaxed again, and kept any form that was over 0.04 eV lower with no O–O or metal–metal bond. A wider search can still find lower ones. A sputtered or ALD film isn't made so, and its structure may differ.", "known_errors": "Against PySCF's r²SCAN with all electrons in 11 small molecules, the gradients at In, Ga and Zn were on average 10 to 12% too small with the usual potentials, and 2 to 4% with semicore ones, which free the next s and p shells. With either they were about 4% too small at O, and 3% too large at H. In four cells of amorphous InGaZnO₄, semicore potentials raised In's by 10%, Ga's by 9% and Zn's by 4%. No value here is corrected for that. In five defects' cells with the usual potentials, a cutoff of 600 eV or four k-points moved an element's in r²SCAN by under 1% on average. No larger cell was tried, and no second code has repeated a film.", "lab_check": "Against seven measured couplings of Zn, Ga and O in crystalline oxides and hydroxides, r²SCAN's median miss was 20%, which misses our bar of 15%, LAK's 20% and HSE06's 18%. r²SCAN's were 20 to 26% too small at three Ga, 43% at the one Zn, and up to 17% too large at three O. With semicore potentials, which we tried afterwards, its median miss was 18%. We found none at In or H, or in a film.", "series": "Quadrupole couplings: single H atoms in oxygen vacancies in amorphous In–Ga–Zn oxide (In:Ga:Zn = 1:2:1)", "cell": {"name": "cell 3, site 106", "atoms_with_no_defect": "In18 Ga36 Zn18 O99", "side_Å": 12.83, "film's_density_g/cm³": 5.66}, "charge": "+1", "hydrogen_is": "H on metal", "metals_about_the_vacant_site_in_the_perfect_film": "InGa2Zn", "atoms_within_4_Å_of_the_defect_or_described_below,_by_their_numbers_in_this_cell,_xyz_in_Å": "the vacant site: -0.23 0.22 0.17; H 170: 0.00 0.00 0.00; Ga 22: 1.60 0.01 0.18; In 2: -1.27 -0.05 -1.56; O 122: -2.22 1.54 -0.40; Ga 25: -1.02 2.52 0.75; Zn 68: -1.21 -1.83 1.42; O 133: -0.53 1.72 2.30; O 110: 0.64 -1.54 2.08; O 106: 2.27 0.55 -1.50; O 155: -2.12 -1.78 -0.53; O 125: 2.08 1.06 1.61; O 72: -0.04 -1.55 -2.47; O 73: 2.70 -1.49 0.27; O 103: -2.38 -0.54 2.27; O 120: -0.16 1.18 -2.96; O 138: 0.03 3.35 -0.46; O 107: 0.47 -3.62 0.18; In 12: 1.34 -0.24 -3.40; Ga 48: -1.93 1.04 3.40; In 15: -3.91 0.77 0.85; Ga 20: 1.96 -2.90 1.47; In 8: -0.82 -3.40 -1.51; In 9: 1.28 2.29 3.18", "nuclei": [{"nucleus": "²H of atom 170", "is": "an H on metal", "neighbours_(and_how_many_O_each_metal_has)": "Ga at 1.61 Å (3 O), In at 2.02 Å (5 O); nearest O at 2.67 and 2.73 Å", "C_Q_MHz": {"r²SCAN": 0.078, "LAK": 0.081, "HSE06": 0.079}, "η": {"r²SCAN": 0.12, "LAK": 0.12, "HSE06": 0.12}}, {"nucleus": "¹⁷O of atom 122", "is": "the most changed O within 4 Å", "neighbours_(and_how_many_O_each_metal_has)": "Ga at 1.93 Å (4 O), In at 2.18 Å (5 O), In at 2.24 Å (6 O), In at 2.24 Å (5 O)", "from_the_defect_Å": 2.46, "in_the_perfect_film": "Ga at 1.95 Å (5 O), In at 2.14 Å (5 O), In at 2.21 Å (6 O), In at 2.22 Å (6 O)", "moved_from_there_Å": 0.17, "in_the_perfect_film_in_r²SCAN": {"C_Q_MHz": 1.58, "η": 0.34}, "C_Q_MHz": {"r²SCAN": 1.72, "LAK": 1.69, "HSE06": 1.72}, "η": {"r²SCAN": 0.89, "LAK": 0.9, "HSE06": 0.89}}, {"nucleus": "⁷¹Ga of atom 22", "is": "the nearest metal to an H on metal", "neighbours": "O at 1.83, 1.85 and 1.89 Å; H at 1.61 Å; nearest metal Ga at 2.98 Å", "from_the_defect_Å": 1.61, "in_the_perfect_film": "O at 1.84, 1.84, 1.86 and 1.90 Å; nearest metal Ga at 2.97 Å", "moved_from_there_Å": 0.04, "in_the_perfect_film_in_r²SCAN": {"C_Q_MHz": 18.7, "η": 0.57}, "C_Q_MHz": {"r²SCAN": 16.5, "LAK": 16.6, "HSE06": 16.7}, "η": {"r²SCAN": 0.16, "LAK": 0.15, "HSE06": 0.12}}], "other_atoms_within_4_Å": {"columns": "the atom (and its neighbours), its distance from the defect in Å, C_Q in MHz in the perfect film in r²SCAN, the same here in r²SCAN, LAK and HSE06, and η here in r²SCAN", "rows": ["In 2 (5 O and 1 H, was 6 O) 2.02 -153 92 90 97 0.38", "Ga 25 (4 O, was 5 O) 2.50 -25.4 -24.1 -24.1 -25.0 0.20", "Zn 68 (4 O, was 5 O) 2.59 -18.0 14.0 14.3 14.2 0.94", "O 133 (InGa2) 2.62 6.64 5.83 5.48 6.02 0.37", "O 110 (Ga2Zn) 2.67 5.34 4.95 4.74 5.04 0.40", "O 106 (In2Ga) 2.78 4.81 4.81 4.51 5.04 0.33", "O 155 (In2GaZn) 2.82 -3.96 3.68 3.56 3.73 0.93", "O 125 (InGa2) 2.83 4.75 4.96 4.54 5.23 0.69", "O 72 (In3Zn) 2.91 -2.94 -2.72 -2.53 -2.92 0.40", "O 73 (Ga3) 3.09 5.41 5.40 5.02 5.67 0.71", "O 103 (InGa2Zn) 3.10 2.22 1.95 1.80 2.03 0.59", "O 120 (In4) 3.19 1.96 1.70 1.55 1.81 0.60", "O 138 (In2Ga) 3.21 4.24 4.30 4.00 4.54 0.58", "O 107 (In2Ga2) 3.66 2.00 2.27 2.16 2.38 0.86", "In 12 (5 O) 3.66 -300 -308 -303 -325 0.28", "Ga 48 (5 O) 3.74 -10.0 -13.5 -13.7 -13.9 0.69", "In 15 (6 O) 3.78 -406 -411 -409 -437 0.54", "Ga 20 (6 O) 3.80 17.1 17.0 17.1 17.5 0.27", "In 8 (6 O) 3.81 95 -112 -110 -118 0.81", "In 9 (5 O) 3.95 288 290 285 304 0.32"]}, "run_times": ["r²SCAN ground state, with core levels and field gradients, in VASP, 2 runs (171 atoms): 647 to 829 s each on 16 vCPUs (AMD EPYC, Intel Xeon).", "LAK ground state, with core levels and field gradients, in VASP (171 atoms): 1,044 s on 16 vCPUs (AMD EPYC).", "HSE06 ground state, with core levels and field gradients, in VASP (171 atoms): 4,015 s on 16 vCPUs (AMD EPYC)."]}